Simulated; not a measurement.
{"formula": "NdAuIn", "space_group": "P-62m", "property": "electric field gradients and quadrupole couplings", "method": {"name": "r²SCAN", "program": "our DFT code", "known_error": "These runs use's own PAW data, which differ from the ground state's."}, "notes": ["The gradients are for atoms at rest. Vzz is the tensor's principal value of largest size. A coupling is the size of eQVzz/h, for the isotope's tabulated quadrupole moment Q (Stone, IAEA, INDC(NDS)-0833, 2021). A site's number counts its element's sites in the structure's order.", "Spin–orbit coupling is left out, which can move the gradients at and beside Au and In. In our tests it moved some heavy elements' by next to nothing, and Bi's in Bi₂Se₃ by over half.", "In our tests on five metals of lanthanides with 4f in the core, each relaxed in both codes, our DFT code's and VASP's gradients at atoms other than the lanthanide and Pt differed by up to a quarter, and small ones and their asymmetries by more.", "Any hyperfine field from the 4f moments of Nd is left out.", "The remaining notes are on the crystal's structure and ground state.", "Nd is calculated as trivalent, with its 4f electrons held in the core, so their moment and levels are left out. Its PAW file is pslibrary's, regenerated with an added f projector that was set by agreement with VASP.", "The ground state's values with spin–orbit coupling are our DFT code's without it, plus the changes that VASP finds in r²SCAN, since our DFT code can't add it with our PAW files that hold 4f electrons in the core."], "caution": "Some of these results are doubtful; see the notes after them.", "values": {"sites": {"Nd": {"Vzz_1e21_V_per_m2": null}, "Au1": {"Vzz_1e21_V_per_m2": 5.44, "asymmetry": 0.0, "Vzz_axis": "along c", "isotope": "197Au", "quadrupole_coupling_size_MHz": 72.0, "highest_NQR_line_MHz": 36.0}, "Au2": {"Vzz_1e21_V_per_m2": 24.9, "asymmetry": 0.0, "Vzz_axis": "along c", "isotope": "197Au", "quadrupole_coupling_size_MHz": 329, "highest_NQR_line_MHz": 164}, "In": {"Vzz_1e21_V_per_m2": -4.8, "asymmetry": 0.72, "isotope": "115In", "quadrupole_coupling_size_MHz": 89.5, "highest_NQR_line_MHz": 14.3}}}, "structure": {"cell": {"a": 7.803, "c": 4.15}, "sites": [["Nd", "3f", 0.4094, 0, 0], ["Au", "1a", 0, 0, 0], ["Au", "2d", "1/3", "2/3", 0.5], ["In", "3g", 0.7478, 0, 0.5]], "relaxed_in": "r²SCAN", "starting_structure": "a measured one from the Crystallography Open Database"}, "ground_state": {"method": "r²SCAN", "program": "our DFT code", "energy_above_hull_meV_per_atom": 0, "magnetic_order_without_4f_moments": "none"}, "notes_on_the_results": {"notes": ["In 10²¹ V/m², Vzz comes out as +3.62 (asymmetry 0.58) at Nd. That isn't given as a value, since the 4f electrons are frozen as a round shell, which leaves out their own gradient.", "By Löwdin's projections in our DFT code, Au1's d orbitals hold 9.56 electrons, and dxy + dx²−y² − (dxz + dyz)/2 − dz² is +0.02, with z along the axis of Vzz; Au2's d orbitals hold 9.57 electrons, and dxy + dx²−y² − (dxz + dyz)/2 − dz² is 0.00, with z along the axis of Vzz. These counts move charge from anions to cations, so they compare only between sites with like neighbours, and to about 0.03 electron. A positive imbalance makes Vzz more positive, but uneven p orbitals, which aren't counted, often outweigh it.", "The gradient at Au1 and Au2 is less sure than the known error says. Those of linear gold(I) were 11 to 38% too small, and those of square-planar gold(III) up to 1.9 mm/s off, most of all where the measured one is near zero.", "At In, a coarser mesh of k-points may change the gradient by up to a quarter, or by 0.04 × 10²¹ V/m² where it is small.", "The remaining notes are on the crystal's structure and ground state.", "Learned potentials relaxed some other structures of this formula and put them higher, and DFT didn't calculate them, so one may still be lower."]}, "run_times": {"this_property": ["Our DFT code, r²SCAN single point with electric field gradients (9 atoms, 2,420 k-points): 2.8 min on 4 vCPUs (Intel Xeon).", "Our DFT code, r²SCAN single point with electric field gradients on a coarser k-mesh as a check (9 atoms, 960 k-points): 1.7 min on 4 vCPUs (Intel Xeon).", "Our DFT code, r²SCAN single point (9 atoms, 588 k-points): 40 s on 4 vCPUs (AMD EPYC).", "Together these used 21 vCPU-minutes."]}}